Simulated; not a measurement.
{"formula": "Mg3Sb2", "space_group": "P-3m1", "property": "point defect", "of": {"defect": "Cu on Mg's site", "site": ["Mg", "2d", "1/3", "2/3", 0.3666]}, "method": {"name": "HSE06 supercell at one k-point, with the atoms held where r²SCAN+rVV10 left them after a search in PBEsol, and corrected for its size", "program": "VASP 6.6.1, with our DFT code for the band gap and the permittivities, and pydefect 0.10.1 for the correction", "known_error": "Only two deep acceptors' levels were checked, which were 0.06 and 0.13 eV deeper than measured."}, "notes": ["Charges from +1 to −3 were calculated, in a supercell of 50 atoms whose images lie 10.7 Å apart. There, at one mean-value k-point, away from Γ, VASP relaxed 16 defect structures with PBEsol, and then, with r²SCAN+rVV10, the best at each charge that the defect held. A relaxation stops, often at its first step in the second functional, once it is predicted to gain under 4 meV more in the first or 8 meV in the second, and that gain is counted. One that runs out of steps may have up to 50 meV left. The size correction (after Kumagai and Oba) uses a static permittivity of 25 to 27 by axis. Of two sites it is on the one that is lowest at a charge of −1, by 0.97 eV in PBEsol. Its other charges were started only there, and on another site its levels may differ.", "Where Cu has a partly filled d or f shell, its levels are less sure, since its structures and spins come from semilocal functionals, and a hybrid too can misplace such a shell.", "Only the nearest neighbours are listed, so longer bonds may be left out.", "A shallow level's depth isn't the hybrid's own, since the model takes its mass and permittivity from the study in r²SCAN.", "The remaining notes are on the crystal's structure and ground state.", "A real form can lie above another if it is made at high pressure or temperature. DFT can also misrank two forms, as r²SCAN puts rutile above anatase, and hcp Co above bcc.", "Without spin–orbit coupling, a narrow gap in r²SCAN+rVV10 of a compound of Sb, Te, Hg or Tl can be too wide as well as too narrow.", "With spin–orbit coupling a gap in r²SCAN+rVV10 is usually too narrow, so it needn't be nearer the real one than the gap without."], "caution": "Some of these results are doubtful; see the notes after them.", "structure": {"cell": {"a": 4.554, "c": 7.216}, "sites": [["Mg", "1a", 0, 0, 0], ["Mg", "2d", "1/3", "2/3", 0.3666], ["Sb", "2d", "1/3", "2/3", 0.7721]], "relaxed_in": "r²SCAN+rVV10", "starting_structure": "a measured one from the Crystallography Open Database"}, "values": {"host_band_gap_eV": 0.62, "stable_charges": [0, -1], "transition_levels": [{"charges": "0/-1", "above_valence_band_eV": 0.0, "below_conduction_band_eV": 0.62, "kind": "shallow acceptor"}]}, "ground_state": {"method": "r²SCAN+rVV10", "program": "our DFT code", "energy_above_hull_meV_per_atom": 7, "magnetic_order": "none"}, "notes_on_the_results": {"notes": ["VASP then ran HSE06 on two of the defect's structures and on the perfect cell, with the atoms held. Those are the states that were stable in r²SCAN or might become so, with any other spin that lay lowest in PBEsol but that neither of the two could hold, and the hybrid hasn't tested any other charge. The valence-band top is the perfect cell's highest level, moved by r²SCAN's step from its k-point to the true top, and the gap of 0.6 eV is HSE06's by our DFT code. These values leave out spin–orbit coupling, which narrows the ground state's gap by 0.12 eV.", "As the Fermi level rises through the gap, the defect's charge goes from 0 to −1. (0/−1) is shallow: no deeper state of its hole was found, and a hydrogen-like model with a calculated band mass of 0.26 free-electron masses binds it by under 0.01 eV. No positive state was found to be stable in the gap.", "Counting from the valence-band top, the study from r²SCAN+rVV10's energies, in the same gap, has (0/−1) shallow, under 0.01 eV from the valence-band top by a hydrogen-like model.", "At a charge of −1, it has 4 Sb at 2.71 to 2.79 Å and 3 Mg at 2.87 to 2.89 Å, where Mg had 4 Sb at 2.81 to 2.93 Å and 3 Mg at 3.26 Å, and lies 0.4 Å off the site.", "In HSE06 some of the charge is in a band at a charge of 0, so that state is left out.", "These further numbers aren't settled. A state at a charge of 0 isn't counted, since some of the charge is in a band. If it is counted, then by HSE06's own states, at 0 and −1, (0/−1) lies 0.02 eV inside the valence band. The energy of so spread a hole depends on the cell. At its one k-point, the perfect crystal's highest filled level lies 0.25 eV below the valence-band top, and the hole gains up to 0.10 eV by exchange with itself.", "The remaining notes are on the crystal's structure and ground state.", "The crystal lies 7 meV per atom above another structure of this formula, one from the Materials Project in space group Ia-3."]}, "run_times": {"this_property": ["Our DFT code, r²SCAN single point, 2 runs (5 atoms): 3 s (100 k-points) and 4 s (320 k-points) on 4 vCPUs (AMD EPYC).", "Our DFT code, r²SCAN single point with band energies, 4 runs (5 atoms): from 4 s (240 k-points, bands at 12 k-points) to 7 s (240 k-points, bands at 118 k-points) on 4 vCPUs (AMD EPYC), summing to 23 s.", "Our DFT code, HSE06 single point with band energies (5 atoms, 144 k-points, bands at 2 k-points): 33 s on 16 vCPUs (AMD EPYC).", "Our DFT code, r²SCAN DFPT Γ-point phonons, permittivity and Born charges with their ground state (5 atoms, 144 k-points, 1,152-point k-mesh for the density and further k-points of its own for the field's response): 46 s on 16 vCPUs (AMD EPYC).", "pydefect, finite-size charge corrections, 16 runs: 2 to 3 s each on 4 vCPUs (AMD EPYC), summing to 39 s.", "Its runs, timed or not, include those on the perfect crystal, and the semilocal search for the defect's structures."]}}